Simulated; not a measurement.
{"formula": "Mn3B", "space_group": "I-4", "property": "altermagnetism and spin splitting", "method": {"name": "r²SCAN", "program": "The DFT code and BoltzTraP2 26.3.1", "known_error": "Its classing of a given order agreed with a second analysis for all 137 antiferromagnets in our tests, and r²SCAN overstated the largest splitting by 40% in the one metal that we set against photoemission (Yang et al., arXiv:2405.12575)."}, "notes": ["A mean splitting is over a k-mesh with points where symmetry allows no splitting, which in our tests made it typically 5% too low, and can hide most of a small one.", "The remaining notes are on the crystal's structure and ground state.", "A non-collinear magnetic order, of which none was calculated, may be lower.", "r²SCAN can give a metal moments that are too large, or that the real one lacks, and can choose the wrong order."], "caution": "The crystal's structure or ground state is in some doubt; see the notes after the results.", "values": {"is_altermagnet": true, "largest_spin_moment_within_a_sphere_μB": 2.87, "wave_type": "d", "mean_splitting_in_the_top_1_eV_of_filled_states_eV": 0.05, "mean_splitting_in_the_bottom_1_eV_of_empty_states_eV": 0.05, "largest_splitting_in_those_filled_states_eV": 0.265, "largest_spin_polarisation_of_a_current_percent": 12, "is_clearly_below_other_sorts_of_order": false}, "structure": {"cell": {"a": 8.713, "c": 4.301}, "sites": [["Mn", "8g", 0.0207, 0.1409, 0.2365], ["Mn", "8g", 0.0843, 0.6034, 1.0056], ["Mn", "8g", 0.1801, 0.7188, 0.5153], ["B", "8g", 0.0372, 0.2072, 0.7371]], "relaxed_in": "r²SCAN", "starting_structure": "a guess, made by putting other elements into another crystal's structure, and relaxing or resizing it with learned potentials"}, "ground_state": {"method": "r²SCAN", "program": "dft", "energy_above_hull_meV_per_atom": 88, "magnetic_order": "antiferromagnetic", "kind_of_order_is_decided_in_this_method": false}, "notes_on_the_results": {"notes": ["In the calculated order, spins are opposed in all of the Mn2–Mn2 pairs at 2.32 Å and in half of the Mn1–Mn3 pairs at 2.45 Å. An element's sites are numbered as they come in the structure. The real crystal's pattern can be another.", "It is an altermagnet, of d-wave type. No translation or inversion takes one spin's atoms to the other's, but a twofold rotation does. So the two spins' bands are split, with a sign that changes across two surfaces through Γ. Of the orders that were searched, the best that isn't an altermagnet lies within 4 meV per Mn of it, which is too close to rank. An order that alternates from cell to cell is no altermagnet. For each of the 5 distinct ways to double the cell, the one that is most like this order was also run, with no atom moved from this order's own relaxed structure. The one that alternates across the (110) planes couldn't be compared, since a run failed or didn't keep the moments. So the altermagnet isn't ranked against other sorts of order.", "The splittings leave out spin–orbit coupling, and are between each band and the same band of the other spin at its k-point. The largest splitting found in the top 1 eV of the filled states is 0.27 eV, between −0.24 and +0.03 eV from the Fermi level, at a point near k = (0.67, 0.22, 0.27). Bands are paired in order of energy, which understates a splitting where they cross. By BoltzTraP2, at 300 K and with one relaxation time for both spins, a current is polarised by up to 12%, one way roughly along [1 −1 3] and the other way roughly along [1 −1 −3]. Here k is in the reciprocal axes of the conventional cell.", "The remaining notes are on the crystal's structure and ground state.", "Another structure of this formula, one built by analogy with a form of Tc₃B, in space group Cmcm, lies 70 meV per atom below the crystal.", "The magnetic order is undecided, since the lowest states are too close to rank with confidence.", "In its magnetic order, a distortion strains the crystal by up to 0.6% and shifts atoms by up to 0.05 Å, which is averaged out in the structure that is given."]}, "run_times": {"this_property": ["BoltzTraP2, band interpolation and Boltzmann transport for one spin (16 atoms, 8 bands, 608 irreducible k-points): 4 s on 16 vCPUs (AMD EPYC).", "r²SCAN single point, 6 runs (spin-polarised): from 67 s (16 atoms, 360 k-points) to 3.5 min (32 atoms, 180 k-points) on 16 vCPUs (AMD EPYC), summing to 12 min.", "Together these used 3.3 vCPU-hours."]}}